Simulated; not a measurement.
{"molecule": "SeH(OEt)", "what": "The cross section and rate for the ionisation of ethoxohydridoselenium by electrons, with its polarisability, in the gas", "formula": "C2H6OSe", "ligands": {"OEt": "ethoxo"}, "about": "Each species is calculated as one molecule in vacuum, in its lowest form found. Molecules are chosen to fill series, and some have never been made.", "series": ["The ions of MH(OEt), in the gas", "The ions of Se(OEt)X, in the gas", "The ions of SeHX, in the gas", "The ions of SeH₂₋ₙ(OEt)ₙ, in the gas"], "method": {"structure": "The lowest form found of the neutral, a singlet, from starts that the learned potential OrbMol-v2 proposed. It was relaxed in ωB97X-D3(BJ), in PySCF.", "cross_section": "The binary-encounter-Bethe (BEB) model of Kim and Rudd (Phys. Rev. A 50, 3954), a formula with no fitted constant, on the binding and kinetic energies of Hartree–Fock orbitals from PySCF 2.15.1. Those are in def2-TZVP. The level with the largest share (94%) of the orbital that ωB97X-D3(BJ)'s ion lacks is moved to ωB97M-V's vertical ionisation energy, as is any that lies above that, and the others keep Hartree–Fock's energies, which are often too deep. The rates depend strongly on those levels, so they're rougher than the peak. It's the total over all the ions that a collision gives, but leaves out excitation followed by autoionisation. Orbitals of like energies are listed together. Atoms beyond Ne have that basis uncontracted, and SBKJC core potentials, after Huo and Kim (Chem. Phys. Lett. 319, 576). Ionisation from those cores is left out.", "on_G₀W₀'s_levels": "The same sum, on ωB97X-D3(BJ)'s orbitals in that basis, with their binding energies from PySCF's G₀W₀ (density-fitted, by analytic continuation), and with no level moved. Each estimates a band of the photoelectron spectrum, without spin–orbit coupling, though beyond about 20 eV a real band often breaks up into satellites. Levels that DFT puts deeper than 40 eV only keep DFT's energies, and are marked so. A level's make-up is Löwdin's, in the free atoms' orbitals.", "dipole_and_polarisability": "ωB97M-V without its VV10 term, in PySCF, with all electrons in x2c-TZVPPall and diffuse functions. The polarisability is the electronic part alone, from the dipole in small static fields."}, "checks_against_measurements": ["On 13 measured peak cross sections of main-group molecules (etchants, CO2 and halides of Si, Ga, Ge and Sn), BEB on Hartree–Fock's levels is off by a mean of 1.54 Å² (20.6%), and it misses the limits that were set beforehand (20% in values, 50% in their differences, and 85% of those with the right sign). Its mean signed error is -9.8%, and its largest is 3.71 Å². Its differences between related molecules are 38% off, and 10 of the 11 that are clearly not zero have the right sign. On those 13, BEB on G₀W₀'s levels is off by 22.7%, and misses the limits too. On 7 more (alcohols, oxides of nitrogen and C2H2), which are too few to judge, the two are off by 12.5% and 20.6%, or 16.1% and 19.5% with a rough value for SiMe4.", "The rates, and the cross sections away from the peak, aren't checked.", "On 240 measured photoelectron bands up to 20 eV, of 50 small closed-shell molecules with no metal (matched in order), G₀W₀ is off by a mean of 0.24 eV (1.6%) and at most 1.0 eV, which passes the limit of 3% that was set beforehand. On 58 measured first bands of closed shells, many with heavy atoms, G₀W₀ is off by a mean of 0.15 eV (1.3%) and at most 0.5 eV, which passes the limit of 3% that was set beforehand. Radicals' aren't checked.", "On 16 measured polarisabilities (of hydrides, halides, three metallocenes and OsO4), ωB97M-V is off by a mean of 0.31 Å³ (3.6%), which passes the limit of 6% that was set beforehand, as do its trends. It had no case like this one, so this counts as unchecked."], "vertical_ionisation_energy_eV": {"ωB97M-V": 9.1, "PBE0-D3(BJ)": 9.02, "r²SCAN-D4": 8.96, "B2GP-PLYP-D3(BJ)": 9.05, "CCSD(T)": 9.14}, "Hartree–Fock_orbitals_[binding_eV,kinetic_eV,electrons]": [[9.4, 20.2, 2, "moved to the ionisation energy"], [11.9, 42.8, 2], [12.8, 42.3, 2], [13.6, 28.7, 2], [14.5, 31.9, 2], [15.1, 30.9, 2], [16.0, 43.6, 2], [17.4, 35.6, 2], [18.0, 31.7, 2], [22.7, 37.7, 2], [24.8, 23.8, 2], [27.9, 35.9, 2], [37.0, 66.2, 2], [306.1, 435.9, 4], [559.9, 794.5, 2]], "BEB_cross_section_Å²": {"10 eV": 0.193, "12 eV": 0.636, "15 eV": 1.66, "20 eV": 3.99, "30 eV": 7.46, "50 eV": 10.4, "70 eV": 11.0, "100 eV": 10.7, "200 eV": 8.48, "500 eV": 4.97, "1000 eV": 3.01}, "its_peak": {"eV": 74, "Å²": 11.0}, "BEB_rate_coefficient_for_Maxwellian_electrons_m³_per_s": {"kT = 2 eV": {"value": 3.4e-16, "with_the_methods'_highest_and_lowest_ionisation_energies": [3.3e-16, 3.6e-16]}, "kT = 3 eV": {"value": 2.5e-15, "with_the_methods'_highest_and_lowest_ionisation_energies": [2.4e-15, 2.6e-15]}, "kT = 5 eV": {"value": 1.5e-14, "with_the_methods'_highest_and_lowest_ionisation_energies": [1.5e-14, 1.5e-14]}, "kT = 10 eV": {"value": 7.6e-14, "with_the_methods'_highest_and_lowest_ionisation_energies": [7.6e-14, 7.7e-14]}}, "on_G₀W₀'s_levels": {"G₀W₀_levels_[binding_eV,kinetic_eV,electrons,make-up]": [[9.1, 22.6, 2, "89% Se 4p"], [10.7, 50.5, 2, "60% O 2p, 21% H 1s"], [12.0, 44.9, 2, "37% O 2p, 29% C 2p"], [13.0, 28.0, 2, "37% H 1s, 34% C 2p"], [13.8, 32.8, 2, "46% C 2p, 34% H 1s"], [14.2, 27.3, 2, "29% C 2p, 27% H 1s"], [14.6, 42.3, 2, "47% C 2p, 35% O 2p"], [16.5, 32.7, 4, "41% C 2p, 24% O 2p"], [20.4, 39.2, 2, "31% H 1s, 29% C 2s"], [22.2, 27.4, 2, "48% Se 4s, 20% H 1s"], [24.5, 34.1, 2, "43% C 2s, 21% H 1s"], [31.3, 65.2, 2, "63% O 2s"], [280.1, 435.5, 4, "99% C 1s", "DFT's"], [523.5, 793.9, 2, "100% O 1s", "DFT's"]], "BEB_cross_section_Å²": {"10 eV": 0.174, "12 eV": 0.692, "15 eV": 1.97, "20 eV": 4.64, "30 eV": 8.49, "50 eV": 11.6, "70 eV": 12.2, "100 eV": 11.8, "200 eV": 9.28, "500 eV": 5.41, "1000 eV": 3.27}, "its_peak": {"eV": 72, "Å²": 12.2}, "BEB_rate_coefficient_for_Maxwellian_electrons_m³_per_s": {"kT = 2 eV": 3.7e-16, "kT = 3 eV": 2.8e-15, "kT = 5 eV": 1.7e-14, "kT = 10 eV": 8.7e-14}, "agreement": "Its first level, at 9.13 eV, is within 1% of ωB97M-V's vertical ionisation energy. Its peak is 11% above that on Hartree–Fock's levels, and its rate at kT = 3 eV is 14% above theirs."}, "in_ωB97M-V": {"dipole_moment_D": 1.42, "mean_polarisability_Å³": 9.04}, "atoms_in_ωB97X-D3(BJ)_Å": "Se 0.000 0.000 0.000; H 0.875 0.252 -1.159; C -3.312 -0.705 -2.206; C -1.937 -0.976 -1.633; O -1.552 0.171 -0.872; H -3.643 -1.558 -2.804; H -3.293 0.181 -2.845; H -4.035 -0.539 -1.404; H -1.206 -1.147 -2.434; H -1.944 -1.864 -0.990", "run_times": ["ωB97X-D3(BJ) relaxations of a neutral species, with its vibrations, and its single points in four functionals and with spin–orbit coupling, and its ions at that structure, its Hartree–Fock orbitals and its dipole in small fields, in PySCF (10 atoms): 500 s on 4 vCPUs (Intel Xeon).", "ωB97X-D3(BJ) single points of a neutral and its cation, with the neutral's Hartree–Fock orbitals and G0W0 levels, in PySCF (10 atoms): 41 s on 4 vCPUs (Intel Xeon)."]}